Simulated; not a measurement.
{"formula": "HfTi4Ru", "space_group": "C2/m", "property": "orbital make-up of the electronic states", "method": {"name": "r²SCAN, with Löwdin's projections of the states", "program": "our DFT code", "known_error": "In our tests on 61 crystals, our DFT code and VASP agreed within 0.05 eV on a centre and 1 point on a share nine times in ten, but another choice of orbitals often changes a share by 10 to 60% of itself, and typically moves a centre by 0.1 eV, or by 0.3 for an early metal's d and 0.7 for a metal's p."}, "notes": ["Our DFT code projects the states on free atoms' orbitals, made orthogonal by Löwdin's method, and our own script averages over energy, so counts and shares are approximate.", "A shell's centre is the mean energy of the middle 80% of its filled states, over all its element's atoms, and its marks are the means around their 10% and 90% points. Its count includes its share of the bonds, so a formally empty shell has one too.", "Energies are from the Fermi level, and states are counted down to −12 eV, or −17 for Hf 5d and Ti 3d. A shell may have gaps between its marks, so its centre is a mean and needn't be a level. Weight in a distant band can pull a mark far out, and the centre too.", "Densities of states are of both spins, and are converged to about 5%, except beside narrow peaks and in dips. Those at the Fermi level are averaged over about 0.1 eV, so beside a steep edge they take in its tail.", "The rest of the states lies in shells that aren't named, such as most elements' outer s, or in no orbital, as between the atoms. Most metals' empty p shells aren't projected on, so their neighbours' counts and shares take in part of that weight.", "These states are calculated without spin–orbit coupling, which would split Hf 5d."], "structure": {"cell": {"a": 9.741, "b": 4.518, "c": 5.548, "beta": 123.1}, "sites": [["Hf", "2a", 0, 0, 0], ["Ti", "4i", 0.2937, 0, 0.6478], ["Ti", "4i", 0.3475, 0, 0.1891], ["Ru", "2c", 0, 0, 0.5]], "relaxed_in": "r²SCAN", "starting_structure": "a calculated one from the Alexandria database"}, "values": {"filled_shells": {"Hf 5d": {"electrons_per_atom": 3.1, "centre_eV": -1.89, "lower_mark_eV": -3.6, "upper_mark_eV": -0.5}, "Ti 3d": {"electrons_per_atom": 2.9, "centre_eV": -1.48, "lower_mark_eV": -3.3, "upper_mark_eV": -0.3}, "Ru 4d": {"electrons_per_atom": 7.4, "centre_eV": -2.85, "lower_mark_eV": -3.7, "upper_mark_eV": -1.7}}, "states_at_the_fermi_level_per_eV_per_atom": 0.8, "mean_states_per_eV_per_atom_in_ranges_from_the_fermi_level": {"−1.5 to 0 eV": 1.09, "−0.3 to 0 eV": 0.88, "0 to 0.3 eV": 0.97, "0 to 1.5 eV": 1.17}, "shares_at_the_fermi_level_percent": {"Ti 3d": 71, "Hf 5d": 10, "Ru 4d": 3, "the rest": 16}, "states_at_the_fermi_level_per_eV_per_atom_of_its_element": {"Hf 5d": 0.48, "Ti 3d": 0.85, "Ru 4d": 0.15}}, "ground_state": {"method": "r²SCAN", "program": "our DFT code", "energy_above_hull_meV_per_atom": 17, "magnetic_order": "none"}, "notes_on_the_results": {"notes": ["Within 1.5 eV of the Fermi level the density of states, per eV and atom and averaged over about 0.1 eV, is highest (1.85) at the upper end of that range. Within 1.5 eV of the Fermi level it is lowest (0.80) at the Fermi level."]}, "run_times": {"this_property": ["Our DFT code, r²SCAN single point with density of states (6 atoms, 10×10×10 k-mesh, 19×19×19 k-mesh for the density of states): 54 s on 16 vCPUs (AMD EPYC)."]}}